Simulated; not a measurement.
{"formula": "WCl6", "space_group": "R-3", "property": "effective masses", "method": {"name": "r²SCAN+rVV10 without spin–orbit coupling or phonons, as the bare bands' conductivity masses, averaged over each edge's carriers at 300 K", "program": "The DFT code and BoltzTraP2 26.3.1"}, "notes": ["A carrier's mass is the harmonic mean over directions.", "The distance to the next band is the least at one k-point, among the states within 0.1 eV of the edge.", "Spin–orbit coupling on its heavy atoms can change the masses markedly.", "Coordinates of k are in the reciprocal axes of the conventional cell."], "caution": "Some of these results are doubtful; see the notes after them.", "structure": {"cell": {"a": 6.054, "c": 16.627}, "sites": [["W", "3a", 0, 0, 0], ["Cl", "18f", 0.0042, 0.3112, 0.0796]], "relaxed_in": "r²SCAN+rVV10", "starting_structure": "a measured one from the Crystallography Open Database"}, "values": {"electron_mass_mₑ": 1.7, "electron_masses_by_direction_mₑ": {"in the ab plane": 1.5, "along c": 2.8}, "electron_density_of_states_mass_mₑ": 2.8, "effective_density_of_conduction_states_at_300_K_per_cm3": 1.2e+20, "conduction_bottom_at": "Γ", "distance_to_the_next_conduction_band_eV": 0.16, "hole_mass_mₑ": 3.8, "hole_masses_by_direction_mₑ": {"in the ab plane": 3.3, "along c": 5.9}, "hole_density_of_states_mass_mₑ": 16, "effective_density_of_valence_states_at_300_K_per_cm3": 1.6e+21, "valence_top_at": "near k = (0.24, 0.35, 1.06)", "distance_to_the_next_valence_band_eV": 0.01}, "ground_state": {"method": "r²SCAN+rVV10", "program": "dft", "energy_above_hull_meV_per_atom": 0, "magnetic_order": "none"}, "notes_on_the_results": {"notes": ["HSE06 puts the valence top at Γ, so the holes' masses may differ from these.", "The remaining notes are on the crystal's structure and ground state.", "In our tests on crystals of molecules, so narrow a gap in r²SCAN+rVV10 was typically 25 to 40% narrower than HSE06's."], "on_the_method": {"known_error": "We have no test on crystals of molecules or on bands as narrow as its holes', whose masses depend strongly on the functional, and whose real carriers often hop as small polarons."}}, "run_times": {"this_property": ["r²SCAN+rVV10 single point with band energies, 2 runs (7 atoms, 4×4×4 k-mesh): 5 s (bands at 1 k-point) and 10 s (bands at 60 k-points) on 4 vCPUs (AMD EPYC).", "r²SCAN+rVV10 single point with band energies, 4 runs (7 atoms, 4×4×4 k-mesh): from 6 s (bands at 299 k-points) to 9 s (bands at 320 k-points) on 16 vCPUs (AMD EPYC), summing to 27 s.", "BoltzTraP2, band interpolation and Boltzmann transport (7 atoms, 8 bands, 584 irreducible k-points): 11 s on 4 vCPUs (AMD EPYC).", "Together these used 8.9 vCPU-minutes."]}}